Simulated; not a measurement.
{"formula": "BaSr2Ge3O9", "space_group": "P-1", "property": "phonon spectrum", "method": {"name": "harmonic phonons by finite displacements in r²SCAN", "program": "The DFT code for the forces and phonopy 4.13 for the interpolation, with our own scripts for the force constants and sums", "known_error": "In our tests of r²SCAN on insulators without moments, the highest optical frequency at Γ, without any longitudinal shift, was typically 1.3% from the measured one (91 crystals) and the entropy at 298 K 1.2% (62), with nine in ten within about 6 and 4%, but one soft polar mode was 30% too low."}, "notes": ["The force constants are from frozen waves at 8 distinct wavevectors, on a superlattice that is at least 14 Å across.", "The LO–TO splitting is from Born charges and ε∞ found by perturbation theory with r²SCAN.", "The optical frequencies at Γ are without the shift of the longitudinal modes.", "The sums over the modes are given whether or not the crystal survives to each temperature, and leave out anharmonicity and thermal expansion.", "An instability between the calculated wavevectors could be missed, as could a weak one to a uniform strain.", "The Debye temperature is that of a Debye spectrum with the same mean frequency, and can lie far from the usual one, which rests on the sound waves.", "The dispersion's lines are in the reciprocal axes of the conventional cell, and run from Γ up to the wave that doubles the primitive cell. A point with * is interpolated, which is least sure for the lowest branches, and can make a real mode imaginary. At ζ = 0 the longitudinal modes have their shift for that direction.", "Wavevectors q are in the reciprocal axes of the conventional cell.", "The remaining notes are on the crystal's structure and ground state.", "The gap in r²SCAN is typically 20 to 30% too narrow, by our tests."], "structure": {"cell": {"a": 7.096, "b": 7.099, "c": 10.084, "alpha": 70.09, "beta": 82.9, "gamma": 76.97}, "sites": [["Ba", "2i", 0.0629, 0.1913, 0.1487], ["Sr", "2i", 0.2653, 0.7451, 0.4965], ["Sr", "2i", 0.433, 0.5642, 0.1699], ["Ge", "2i", 0.0951, 0.3472, 0.7849], ["Ge", "2i", 0.2284, 0.2225, 0.5169], ["Ge", "2i", 0.4412, 0.9821, 0.8024], ["O", "2i", 0.0323, 0.3049, 0.6322], ["O", "2i", 0.1002, 0.599, 0.1056], ["O", "2i", 0.1167, 0.1473, 0.4077], ["O", "2i", 0.2257, 0.0975, 0.884], ["O", "2i", 0.234, 0.5308, 0.7472], ["O", "2i", 0.3515, 0.9864, 0.6408], ["O", "2i", 0.3753, 0.3979, 0.4452], ["O", "2i", 0.3795, 0.8746, 0.239], ["O", "2i", 0.4765, 0.2624, 0.0906]], "relaxed_in": "r²SCAN", "starting_structure": "a calculated one from the Open Quantum Materials Database"}, "values": {"has_imaginary_modes": false, "highest_frequency_cm-1": 856, "optical_frequencies_at_gamma_cm-1": [48, 53, 61, 66, 68, 80, 84, 85, 86, 92, 96, 104, 107, 112, 112, 123, 125, 126, 136, 137, 149, 150, 151, 157, 164, 168, 171, 181, 187, 197, 198, 204, 207, 211, 215, 220, 221, 245, 251, 253, 255, 267, 270, 275, 292, 293, 305, 313, 313, 319, 328, 342, 345, 350, 351, 364, 372, 375, 379, 385, 400, 401, 403, 518, 530, 536, 545, 550, 550, 682, 682, 731, 734, 739, 744, 772, 774, 785, 787, 788, 798, 803, 806, 812, 822, 823, 828], "highest_longitudinal_frequency_at_gamma_cm-1": 853, "frequencies_at_zone_boundary_cm-1": {"q = (0, 0, 1/2)": [31, 36, 43, 47, 54, 65, 68, 74, 83, 85, 93, 96, 96, 100, 104, 104, 110, 114, 117, 119, 120, 131, 140, 146, 148, 153, 155, 165, 166, 173, 183, 190, 196, 199, 204, 207, 208, 219, 222, 226, 245, 249, 255, 255, 267, 272, 277, 293, 297, 305, 308, 321, 325, 327, 342, 348, 354, 358, 374, 375, 380, 381, 397, 399, 406, 407, 520, 529, 545, 548, 551, 557, 682, 683, 727, 736, 742, 766, 776, 780, 789, 791, 799, 801, 804, 807, 817, 822, 826, 830], "q = (0, 1/2, 0)": [42, 49, 55, 66, 69, 74, 78, 80, 81, 88, 95, 96, 104, 104, 110, 113, 113, 120, 122, 122, 129, 129, 140, 141, 150, 156, 158, 160, 170, 175, 186, 192, 192, 201, 204, 207, 208, 210, 217, 217, 244, 251, 256, 260, 268, 269, 276, 280, 296, 302, 305, 311, 320, 321, 331, 353, 357, 358, 366, 371, 382, 393, 401, 405, 408, 409, 523, 530, 544, 546, 551, 552, 682, 683, 727, 729, 745, 748, 776, 780, 786, 791, 796, 800, 806, 815, 818, 824, 828, 840], "q = (1/2, 1/2, 0)": [44, 53, 54, 61, 61, 78, 84, 88, 89, 93, 101, 106, 108, 109, 113, 114, 115, 116, 122, 126, 131, 137, 138, 144, 150, 155, 159, 165, 178, 179, 180, 185, 192, 193, 197, 206, 212, 213, 214, 223, 238, 244, 258, 260, 264, 265, 280, 290, 293, 294, 296, 314, 320, 328, 333, 336, 347, 349, 356, 364, 368, 399, 400, 413, 414, 426, 514, 532, 541, 543, 555, 561, 681, 683, 724, 733, 740, 742, 771, 774, 788, 795, 796, 802, 803, 810, 813, 825, 832, 856], "q = (1/2, 0, 0)": [45, 47, 53, 57, 60, 69, 76, 78, 83, 90, 98, 101, 104, 105, 112, 113, 120, 121, 124, 128, 131, 133, 140, 149, 151, 155, 158, 161, 171, 176, 182, 184, 189, 198, 199, 203, 212, 213, 219, 219, 245, 247, 258, 258, 266, 267, 279, 285, 291, 307, 311, 314, 320, 321, 330, 352, 358, 360, 361, 371, 377, 393, 398, 406, 408, 410, 520, 528, 535, 544, 554, 564, 682, 683, 725, 736, 748, 750, 773, 774, 792, 792, 800, 805, 807, 811, 817, 823, 823, 835], "q = (0, 1/2, 1/2)": [46, 47, 53, 59, 61, 67, 76, 76, 85, 91, 95, 100, 102, 104, 114, 115, 116, 121, 122, 129, 130, 130, 141, 146, 150, 153, 158, 167, 167, 174, 188, 191, 192, 196, 202, 203, 206, 208, 217, 218, 242, 251, 257, 261, 265, 266, 279, 288, 295, 305, 306, 310, 321, 323, 329, 338, 359, 366, 368, 369, 386, 391, 396, 400, 408, 413, 529, 536, 537, 546, 551, 553, 682, 682, 727, 730, 736, 759, 776, 784, 784, 792, 798, 800, 809, 816, 819, 819, 830, 833], "q = (1/2, 1/2, 1/2)": [47, 54, 54, 57, 72, 72, 87, 92, 93, 95, 99, 104, 105, 107, 110, 112, 117, 120, 126, 127, 129, 137, 139, 142, 151, 156, 159, 163, 166, 174, 190, 191, 192, 192, 198, 203, 210, 214, 217, 217, 238, 245, 259, 259, 260, 263, 278, 292, 294, 297, 306, 313, 324, 324, 327, 339, 347, 350, 361, 365, 369, 393, 399, 410, 417, 425, 515, 532, 535, 549, 556, 562, 682, 683, 721, 732, 738, 750, 771, 775, 788, 792, 801, 802, 804, 806, 817, 833, 834, 842], "q = (1/2, 0, 1/2)": [52, 53, 65, 67, 70, 73, 79, 80, 83, 84, 93, 95, 101, 106, 107, 116, 116, 122, 127, 130, 132, 136, 142, 143, 153, 155, 158, 162, 170, 173, 184, 185, 190, 192, 202, 206, 206, 212, 217, 217, 244, 246, 257, 260, 267, 269, 281, 285, 300, 301, 304, 308, 320, 323, 329, 342, 357, 362, 368, 380, 382, 391, 395, 396, 413, 413, 521, 527, 540, 541, 555, 564, 682, 683, 721, 737, 753, 756, 772, 772, 793, 794, 799, 802, 807, 813, 817, 821, 826, 831]}, "dispersion_cm-1": {"(ζ, 0, 0)": {"ζ = 0": [0, 0, 0, 48, 56, 61, 68, 69, 80, 84, 86, 87, 92, 96, 104, 107, 112, 120, 123, 125, 127, 136, 147, 149, 151, 153, 161, 164, 168, 171, 182, 187, 197, 198, 205, 207, 211, 215, 220, 226, 245, 253, 253, 260, 270, 271, 275, 292, 293, 310, 313, 315, 328, 335, 342, 349, 351, 354, 364, 375, 376, 379, 400, 401, 403, 412, 521, 530, 537, 545, 550, 563, 682, 682, 731, 739, 743, 753, 774, 775, 787, 788, 798, 803, 806, 806, 817, 823, 828, 836], "ζ = 1/4*": [27, 31, 48, 58, 63, 69, 71, 75, 76, 84, 88, 94, 100, 101, 104, 111, 115, 118, 120, 129, 133, 138, 142, 145, 151, 154, 159, 162, 172, 174, 183, 188, 194, 194, 202, 206, 211, 216, 218, 223, 245, 250, 255, 260, 266, 270, 276, 289, 292, 309, 311, 316, 324, 326, 335, 351, 354, 357, 363, 374, 375, 386, 399, 403, 406, 412, 520, 529, 535, 545, 552, 564, 682, 683, 728, 738, 745, 752, 773, 775, 784, 796, 798, 804, 806, 809, 817, 823, 826, 836], "ζ = 1/2": [45, 47, 53, 57, 60, 69, 76, 78, 83, 90, 98, 101, 104, 105, 112, 113, 120, 121, 124, 128, 131, 133, 140, 149, 151, 155, 158, 161, 171, 176, 182, 184, 189, 198, 199, 203, 212, 213, 219, 219, 245, 247, 258, 258, 266, 267, 279, 285, 291, 307, 311, 314, 320, 321, 330, 352, 358, 360, 361, 371, 377, 393, 398, 406, 408, 410, 520, 528, 535, 544, 554, 564, 682, 683, 725, 736, 748, 750, 773, 774, 792, 792, 800, 805, 807, 811, 817, 823, 823, 835]}, "(0, ζ, 0)": {"ζ = 0": [0, 0, 0, 48, 55, 61, 66, 68, 80, 84, 85, 86, 92, 96, 104, 108, 112, 118, 124, 125, 131, 136, 137, 149, 151, 157, 160, 165, 168, 171, 183, 189, 197, 198, 204, 207, 212, 215, 220, 228, 245, 253, 253, 265, 268, 270, 276, 292, 293, 310, 313, 314, 328, 332, 342, 350, 350, 351, 365, 375, 379, 385, 395, 401, 403, 411, 525, 530, 542, 545, 550, 552, 682, 682, 731, 739, 743, 745, 774, 784, 787, 788, 798, 800, 806, 812, 817, 823, 828, 837], "ζ = 1/4*": [31, 34, 48, 54, 62, 70, 75, 78, 81, 82, 87, 92, 98, 103, 104, 110, 110, 114, 117, 123, 132, 134, 142, 147, 149, 153, 158, 165, 172, 175, 185, 191, 194, 198, 203, 207, 211, 215, 216, 224, 245, 253, 254, 263, 267, 271, 274, 287, 293, 306, 310, 314, 322, 326, 335, 350, 355, 359, 364, 371, 383, 390, 397, 403, 405, 412, 523, 531, 543, 546, 550, 552, 682, 683, 730, 732, 745, 748, 774, 782, 786, 790, 797, 800, 806, 813, 818, 824, 828, 838], "ζ = 1/2": [42, 49, 55, 66, 69, 74, 78, 80, 81, 88, 95, 96, 104, 104, 110, 113, 113, 120, 122, 122, 129, 129, 140, 141, 150, 156, 158, 160, 170, 175, 186, 192, 192, 201, 204, 207, 208, 210, 217, 217, 244, 251, 256, 260, 268, 269, 276, 280, 296, 302, 305, 311, 320, 321, 331, 353, 357, 358, 366, 371, 382, 393, 401, 405, 408, 409, 523, 530, 544, 546, 551, 552, 682, 683, 727, 729, 745, 748, 776, 780, 786, 791, 796, 800, 806, 815, 818, 824, 828, 840]}, "(0, 0, ζ)": {"ζ = 0": [0, 0, 0, 48, 56, 61, 66, 68, 80, 84, 85, 86, 92, 96, 104, 107, 112, 112, 125, 125, 136, 136, 139, 149, 151, 152, 159, 165, 168, 171, 184, 188, 197, 198, 205, 207, 213, 215, 220, 227, 245, 251, 253, 255, 267, 270, 275, 292, 293, 305, 313, 319, 328, 335, 342, 345, 351, 359, 372, 375, 379, 380, 394, 401, 403, 410, 519, 530, 545, 549, 550, 557, 682, 682, 731, 735, 739, 768, 774, 783, 787, 788, 798, 802, 804, 806, 822, 823, 825, 828], "ζ = 1/4*": [19, 21, 44, 50, 55, 57, 67, 68, 79, 87, 87, 91, 94, 97, 100, 108, 112, 117, 121, 124, 129, 133, 138, 147, 149, 152, 157, 165, 167, 172, 183, 188, 198, 198, 205, 207, 209, 218, 221, 227, 245, 250, 254, 255, 267, 271, 276, 293, 294, 305, 312, 321, 327, 328, 342, 348, 351, 359, 374, 375, 378, 382, 395, 401, 404, 409, 520, 530, 545, 549, 551, 557, 682, 683, 729, 736, 741, 767, 775, 782, 788, 789, 799, 801, 804, 807, 818, 823, 825, 829], "ζ = 1/2": [31, 36, 43, 47, 54, 65, 68, 74, 83, 85, 93, 96, 96, 100, 104, 104, 110, 114, 117, 119, 120, 131, 140, 146, 148, 153, 155, 165, 166, 173, 183, 190, 196, 199, 204, 207, 208, 219, 222, 226, 245, 249, 255, 255, 267, 272, 277, 293, 297, 305, 308, 321, 325, 327, 342, 348, 354, 358, 374, 375, 380, 381, 397, 399, 406, 407, 520, 529, 545, 548, 551, 557, 682, 683, 727, 736, 742, 766, 776, 780, 789, 791, 799, 801, 804, 807, 817, 822, 826, 830]}}, "density_of_states": {"bin_width_cm-1": 50, "percent_of_modes": [2, 12, 14, 11, 8, 8, 8, 7, 3, 0, 5, 2, 0, 2, 4, 6, 8, 0]}, "mean_frequency_cm-1": 345, "mean_frequency_by_element_cm-1": {"Ba": 90, "Sr": 137, "Ge": 293, "O": 436}, "debye_temperature_of_the_mean_frequency_K": 661, "widest_gap_cm-1": 116, "branch_groups": [{"branches": 66, "range_cm-1": [0, 426], "kinetic_energy_percent": {"O": 51, "Ge": 22, "Sr": 18}}, {"branches": 6, "range_cm-1": [514, 565], "kinetic_energy_percent": {"O": 80, "Ge": 20}}, {"branches": 2, "range_cm-1": [681, 683], "kinetic_energy_percent": {"O": 92}}, {"branches": 16, "range_cm-1": [721, 856], "kinetic_energy_percent": {"O": 86, "Ge": 14}}], "zero_point_energy_meV_per_atom": 64.1, "vibrational_free_energy_meV_per_atom": {"50 K": 64, "100 K": 61, "200 K": 49, "298 K": 29, "600 K": -68, "1000 K": -253}, "vibrational_entropy_J_per_K_mol_atoms": {"50 K": 2.3, "100 K": 7.1, "200 K": 16.0, "298 K": 23.1, "600 K": 38.0, "1000 K": 50.1}, "isochoric_heat_capacity_J_per_K_mol_atoms": {"50 K": 4.4, "100 K": 9.8, "200 K": 16.0, "298 K": 19.2, "600 K": 23.0, "1000 K": 24.2}, "isochoric_specific_heat_at_298_K_J_per_g_K": 0.428, "mean_on_site_force_constant_N_per_m": {"Ba": 86, "Sr": 118, "Ge": 587, "O": 236}, "rms_displacement_along_one_axis_at_298_K_Å": {"Ba": 0.108, "Sr": 0.09, "Ge": 0.08, "O": 0.104}, "rms_displacement_along_one_axis_at_0_K_Å": {"Ba": 0.041, "Sr": 0.041, "Ge": 0.038, "O": 0.061}, "rms_displacement_by_axis_at_298_K_Å": {"Ba": {"a": 0.127, "b": 0.112, "c": 0.084}, "Sr": {"a": 0.092, "b": 0.09, "c": 0.088}, "Ge": {"a": 0.081, "b": 0.081, "c": 0.079}, "O": {"a": 0.108, "b": 0.106, "c": 0.099}}}, "ground_state": {"method": "r²SCAN", "program": "dft", "energy_above_hull_meV_per_atom": 0, "magnetic_order": "none"}, "notes_on_the_results": {"notes": ["The zone's boundary is listed only where a wave doubles the cell. The softest mode there has 31% of its kinetic energy on Ge, 27% on Sr, 23% on Ba and 19% on O, and moves the atoms mostly along a."]}, "run_times": {"this_property": ["r²SCAN single point, 415 runs: from 7 s (30 atoms, 32 k-points) to 85 s (60 atoms, 16 k-points) on 16 vCPUs, summing to 3.0 h.", "r²SCAN DFPT permittivity and Born charges with their ground state (30 atoms, 24 k-points, further k-points of its own for the field's response): 64 s on 16 vCPUs (Intel Xeon).", "phonopy, phonon spectrum and thermal properties from given force constants (30 atoms): 38 s on 4 vCPUs (Intel Xeon).", "phonopy, phonon density of states from given force constants (30 atoms): 11 s on 4 vCPUs (Intel Xeon).", "phonopy, phonon dispersion from given force constants (30 atoms): 2 s on 4 vCPUs (Intel Xeon).", "Together these used 49 vCPU-hours."]}}